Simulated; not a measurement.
{"formula": "RhCu6Au", "space_group": "P4/mmm", "property": "Bader charges", "method": {"name": "r²SCAN, with Bader's analysis of the density", "program": "our DFT code", "known_error": "In our tests on over 100 crystals, our DFT code's and VASP's mean charges of an element differed by 0.01 e in the median, and by about 0.3 e at most, in perchlorates, where our DFT code's match a calculation with all the electrons."}, "notes": ["Sites are numbered by element in the order of the structure's list, and are given only where an element's atoms differ by 0.05 e or more.", "A Bader charge is not an oxidation state: in a salt it's usually smaller, and in an alloy it also counts how the atoms share the space.", "Our own script averages the atoms' charges, and gives any maximum of the density on a bond between two like atoms of a non-metal or metalloid to those atoms.", "Electrons between the atoms, as in an electride, count as an atom's unless the density has a maximum there.", "The values leave out spin–orbit coupling."], "values": {"mean_charges_e": {"Rh": -0.39, "Cu": 0.16, "Au": -0.57}, "charges_of_unlike_sites_e": {"Cu1": 0.11, "Cu2": 0.22, "Cu3": 0.16}, "mean_basin_volumes_Å3": {"Rh": 15.7, "Cu": 11.2, "Au": 17.9}}, "structure": {"cell": {"a": 3.685, "c": 7.406}, "sites": [["Rh", "1a", 0, 0, 0], ["Cu", "1c", 0.5, 0.5, 0], ["Cu", "1d", 0.5, 0.5, 0.5], ["Cu", "4i", 0, 0.5, 0.2433], ["Au", "1b", 0, 0, 0.5]], "relaxed_in": "r²SCAN", "starting_structure": "a calculated one from the Alexandria database"}, "ground_state": {"method": "r²SCAN", "program": "our DFT code", "energy_above_hull_meV_per_atom": 7, "magnetic_order": "none"}, "run_times": {"this_property": ["Our DFT code, r²SCAN single point with Bader charges (8 atoms, 968 k-points): 34 s on 4 vCPUs (AMD EPYC)."]}}